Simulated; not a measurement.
{"what": "the F 1s, Ge 2p and O 1s XPS lines at a defect", "defect": "a dangling bond on Ge, backed by two O and one Ge", "passivant": "F", "place": "1.2 Å into the amorphous GeO₂ from interface 1, Ge(001) under GeO₂", "stack": "GeO₂ on Ge(001) (model 2)", "model": "The clean cell has 192 atoms and is 11.4 × 11.4 Å in the plane. It repeats 18 Å of Ge and 10 Å of amorphous GeO₂, with no vacuum. In the plane the Ge has r²SCAN's lattice constant (a = 5.677 Å). The film is one small, fully bonded network of about 3.7 g/cm³, which stands in for the glass. The channel's atoms with one, two and three bonds to O number 3, 6 and 1 at interface 1, and 3, 3 and 4 at interface 2. The cell is one of 48 networks that were annealed by switching bonds under a model of springs, with four H atoms on chosen sorts of site. The learned potential PET-MAD relaxed the lowest, and r²SCAN chose among eight for a low energy, a clean gap, a small field in the channel and a usual density. The cell was aged until 47 anneals and pushes with PET-MAD proposed nothing that r²SCAN put 0.01 eV lower. r²SCAN then relaxed its atoms and its period. A real interface has many local structures, and this is only one.", "method": "XPS binding energies by ΔSCF in VASP 6.6.1, with plane waves to 420 eV and PAW potentials, in the screened hybrid HSE06, the meta-GGA r²SCAN and the GGA PBEsol, each self-consistent. A binding energy is the total energy with one core electron taken from one atom, less the ground state's, with the atoms held. The valence electrons relax about the hole. The hole is spherical and has no spin, and the other core electrons are frozen, so there are no multiplets, spin–orbit splittings, satellites or widths. The structures were relaxed beforehand in our DFT code's HSE06. The runs have the one k-point (¼, ¼, ¼). The electron leaves the cell, and the hole's periodic images are removed by this study's own solution of Komsa and Pasquarello's model, with the layers' calculated optical permittivities. That leaves a lone hole at its nearest interface, with the thick layer on each side going on for ever, and with any layer of under 8.5 Å between them as it is. No layer has free carriers. The defect has the lowest form that a search found near its site, from starts that were built by rule or proposed by learned potentials. It's named as it was built, and its bonds show what it became. Only a few of the added and near atoms have a hole. Most near ones were picked for a bond to an added atom or for the largest change of their potential in our DFT code, so they aren't typical. Each charge has the spin that a search for lower electronic states found in our DFT code, and keeps it with the hole. Of the charges that stayed at the defect, those given are up to three that HSE06 has lowest as the Fermi level crosses the gap of Ge, with the one at its top, and the neutral one of a bare O vacancy. None under −4 was tried, and those over +4 only for some impurities and added protons. The defect's own images are removed by that model too, with static permittivities, and its cell is lined up with the clean stack at the far atoms. The PAW files are F, Ge_d_GW, H and O. VASP's warning from BRMIX comes once, as a charged cell's run starts from neutral atoms' densities, and is harmless there. Where mixing didn't settle, a run went on by direct minimisation, and any error from FEXCP is that first try's.", "known_errors": "Against measurements, this study's HSE06 values (r²SCAN's at metals) were off on average by 0.32 eV (28.4%) in 55 shifts of atoms at interfaces or defects (with the right sign in 50 of the 51 of 0.3 eV or more), 0.33 eV (12.1%) in 16 shifts between layers (with the right sign in 16 of the 16 of 0.3 eV or more) and 0.42 eV (42% of a typical shift of 1 eV) in 38 lines counted from another element's or from a metal's Fermi level. Our marks are 25% with nine right signs in ten for each of the first two groups, and 0.5 eV for the third. By those, the first misses. Without GeO₂'s values, whose miss led us to change Ge's PAW file, the first group was 0.29 eV (26.6%) off, and the first misses. 49 more measured values have no calculated one. A measured peak's assignment to a bonding is itself often inferred, and some were measured on another shell, as Ga's and Ge's 3d. Of the shifts in the first two groups, Ge's 5 were 0.70 eV (39%) off, too small; O's 12 were 0.50 eV (32.1%) off. As a test of the frozen core, HSE06's shifts between gas molecules were set against all-electron ΔSCF in PySCF: F 1s was, on average over 9 shifts, 0.05 eV (3%) off, mostly too large; Ge 2p was, on average over 4 shifts, 0.04 eV (1%) too large; O 1s was, on average over 15 shifts, 0.02 eV (1%) off. In r²SCAN, a cell of twice the area moved six shifts in three clean stacks by up to 0.04 eV (4% of a shift of 1 eV), and a 4 × 4 mesh of k-points by up to 0.01. A shift between two layers includes this model's interface dipole. Its error can only be judged from the band offsets, which have the functional's own error too. In our DFT code's HSE06 its barrier for holes from Ge into amorphous GeO₂, as a mean over its interfaces, is 0.71 eV (18%) under the median of 3 laboratories' measurements, which span 0.9 eV. Over this study's defects the size checks average 0.02, 0.03 and 0.07 eV at charges 0, ±1 and ±2 (about 9, 3 and 6% of the initial-state changes), though far-reaching forms have none. At ±3 and ±4, where few have one, the correction for the defect's images averages 0.4 eV (25%). No higher charge has one, so those are the least sure. ", "conventions": "A shift is positive where the binding energy is higher, and counts from a layer's mean line in the clean stack: Ge 2p from that of the Ge and O 1s from that of the amorphous GeO₂. A mean line is that of the layer's regular inner atoms, with their mean initial state and the mean screening of up to three of them. A shift's initial-state part is that of the core's Kohn–Sham level in the ground state, and its final-state part is the rest, which comes from how the hole is screened. Each binding energy is calculated as a difference from the same line in a gas, and put on an absolute scale by the measured F 1s at 694.23 eV in HF (as given in Huang, J. Chem. Theory Comput., 20, 7990, 2024) and O 1s at 539.9 eV in H₂O (as given in Huang, J. Chem. Theory Comput., 20, 7990, 2024). A shift uses no measured value. The valence edge of Ge is its bulk's, at the layer's middle in the clean stack, in each functional's own bands, and a crystal's includes spin–orbit coupling. Its distance from this cell's last filled level is our DFT code's, with r²SCAN's for PBEsol. A measurement from the Fermi level is higher by that level's height over the edge. An IAO charge is an atom's charge in our DFT code's intrinsic atomic orbitals, in HSE06, without the hole. Atoms keep their numbers in the clean stack. A depth counts from the plane that divides two layers, which an interface's own atoms can lie on either side of. Both interfaces are Ge(001) under GeO₂. Added atoms follow the last. A change is an atom's binding energy with the defect, less its own in the clean stack. Places in Å count from the defect's centre, with z across the layers.", "mean_lines_of_the_clean_stack": [{"line": "Ge 2p", "layer": "Ge", "inner_atoms": 67, "of_which_a_hole_counts_in_the_mean": 1, "shift_eV": "the zero", "Ge 2p binding energy from the valence edge of Ge, less that of gaseous GeH₄ from the vacuum, eV": {"HSE06": -7.54, "r²SCAN": -7.46, "PBEsol": -7.23}, "standard_deviation_of_their_initial_state_shifts_in_PBEsol_eV": 0.06, "slope_of_the_layer's_initial_state_shifts_along_z_in_PBEsol_eV_per_nm": 0.01, "part of the line that is screening by the other layers, in the continuum model, eV": 0.02}, {"line": "Ge 2p", "layer": "amorphous GeO₂", "inner_atoms": 12, "of_which_a_hole_counts_in_the_mean": 3, "shift_eV": {"HSE06": 2.24, "r²SCAN": 2.2, "PBEsol": 2.02}, "Ge 2p binding energy from the valence edge of Ge, less that of gaseous GeH₄ from the vacuum, eV": {"HSE06": -5.3, "r²SCAN": -5.26, "PBEsol": -5.21}, "standard_deviation_of_their_initial_state_shifts_in_PBEsol_eV": 0.08, "slope_of_the_layer's_initial_state_shifts_along_z_in_PBEsol_eV_per_nm": 0.16, "part of the line that is screening by the other layers, in the continuum model, eV": -0.23}, {"line": "O 1s", "layer": "amorphous GeO₂", "inner_atoms": 23, "of_which_a_hole_counts_in_the_mean": 3, "shift_eV": "the zero", "O 1s binding energy from the valence edge of Ge, eV": {"HSE06": 531.27, "r²SCAN": 531.46, "PBEsol": 531.68}, "standard_deviation_of_their_initial_state_shifts_in_PBEsol_eV": 0.1, "slope_of_the_layer's_initial_state_shifts_along_z_in_PBEsol_eV_per_nm": 0.16, "part of the line that is screening by the other layers, in the continuum model, eV": -0.22}], "the_same_atoms_in_the_clean_stack": [{"atom": "Ge99", "place": "1.1 Å into the amorphous GeO₂ from interface 1", "bonds_angstrom": {"H100": 1.524, "O133": 1.765, "O165": 1.767, "Ge96": 2.446}, "iao_charge": 0.96, "Ge 2p shift, eV": {"HSE06": 0.85, "r²SCAN": 0.86, "PBEsol": 0.75}, "parts_of_PBEsol's_shift_eV": {"initial_state": -0.26, "final_state": 1.01}}, {"atom": "O165", "place": "0.7 Å into the amorphous GeO₂ from interface 1", "bonds_angstrom": {"Ge126": 1.751, "Ge99": 1.767}, "bond_angles_degrees": [126], "iao_charge": -0.81, "O 1s shift, eV": {"HSE06": -1.08, "r²SCAN": -1.04, "PBEsol": -1.01}, "parts_of_PBEsol's_shift_eV": {"initial_state": -0.25, "final_state": -0.76}}], "with_the_defect": [{"charge": "0", "net_spin_moment_mu_B": 0, "Fermi levels at which our DFT code's HSE06 has it lowest of the charges that stayed at the defect, in eV over the valence edge of Ge where that layer comes nearest, in a gap of 0.67 eV": [0.0, 0.67], "place": "1.7 Å into the amorphous GeO₂ from interface 1", "new_bonds_angstrom": {"Ge99–F193": 1.73}, "atoms_with_a_hole": [{"atom": "F193", "which": "added", "place": "2.5 Å into the amorphous GeO₂ from interface 1", "bonds_angstrom": {"Ge99": 1.73}, "iao_charge": -0.51, "F 1s binding energy from the valence edge of Ge, eV": {"HSE06": 684.21, "r²SCAN": 684.47, "PBEsol": 684.57}}, {"atom": "Ge99", "which": "bonded to the added F", "place": "0.9 Å into the amorphous GeO₂ from interface 1", "bonds_angstrom": {"F193": 1.73, "O133": 1.747, "O165": 1.751, "Ge96": 2.43}, "iao_charge": 1.31, "Ge 2p shift, eV": {"HSE06": 1.29, "r²SCAN": 1.25, "PBEsol": 1.08}, "parts_of_PBEsol's_shift_eV": {"initial_state": -0.11, "final_state": 1.19}, "change_eV": {"HSE06": 0.43, "r²SCAN": 0.39, "PBEsol": 0.33}, "parts_of_PBEsol's_change_eV": {"initial_state": 0.16, "final_state": 0.17}}, {"atom": "O165", "which": "2.1 Å from the defect's centre", "place": "0.7 Å into the amorphous GeO₂ from interface 1", "bonds_angstrom": {"Ge99": 1.751, "Ge126": 1.759}, "bond_angles_degrees": [121], "iao_charge": -0.81, "O 1s shift, eV": {"HSE06": -0.91, "r²SCAN": -0.89, "PBEsol": -0.89}, "parts_of_PBEsol's_shift_eV": {"initial_state": -0.12, "final_state": -0.77}, "change_eV": {"HSE06": 0.17, "r²SCAN": 0.15, "PBEsol": 0.12}, "parts_of_PBEsol's_change_eV": {"initial_state": 0.13, "final_state": -0.01}}], "near_atoms_angstrom": {"F193": [0.02, 0.37, 0.78], "Ge99": [-0.02, -0.37, -0.78], "O165": [1.64, -0.87, -1.01], "O133": [-1.08, -1.75, -0.6], "Ge96": [-1.31, 0.9, -2.39], "O135": [-2.89, 0.12, 0.67], "Ge130": [-1.05, -2.81, 0.78], "O166": [2.48, -1.01, 1.9], "O140": [0.55, -2.94, 1.44], "O172": [-2.36, 1.98, -1.43], "O154": [2.56, 2.15, 0.92], "Ge115": [-2.59, -0.46, 2.28], "O180": [-1.97, -2.07, 2.08], "O185": [0.14, 3.31, 1.54], "Ge126": [2.09, -1.98, -2.29], "Ge108": [1.42, -2.11, 2.71], "O144": [-1.83, 0.81, 3.16], "O138": [0.52, -2.6, -2.75], "O189": [0.45, -1.12, 3.78]}, "PBEsol's initial-state changes of the near atoms' lines, with no hole, eV": {"Ge99 2p": 0.16, "O165 1s": 0.13, "O133 1s": 0.06, "Ge96 2p": 0.15, "O135 1s": -0.11, "Ge130 2p": -0.01, "O166 1s": -0.15, "O140 1s": -0.03, "O172 1s": 0.02, "O154 1s": -0.12, "Ge115 2p": -0.1, "O180 1s": -0.08, "O185 1s": -0.16, "Ge126 2p": 0.07, "Ge108 2p": -0.07, "O144 1s": -0.08, "O138 1s": 0.06, "O189 1s": -0.08}}], "agreement_of_the_functionals_on_the_changes": {"margin": 0.1, "all methods": {"on_each_atom's_sign": {"agree": 2, "disagree": 0}, "on_each_pair's_order": {"agree": 1, "disagree": 0}}, "r²SCAN against HSE06": {"on_each_atom's_sign": {"agree": 2, "disagree": 0}, "on_each_pair's_order": {"agree": 1, "disagree": 0}, "mean_difference": -0.03, "mean_absolute_difference_as_percent_of_the_mean_size": 10.0, "mean_absolute_difference_in_changes_between_atoms_as_percent_of_their_mean_size": 7.7}, "PBEsol against HSE06": {"on_each_atom's_sign": {"agree": 2, "disagree": 0}, "on_each_pair's_order": {"agree": 1, "disagree": 0}, "mean_difference": -0.075, "mean_absolute_difference_as_percent_of_the_mean_size": 25.0, "mean_absolute_difference_in_changes_between_atoms_as_percent_of_their_mean_size": 19.2}}, "median minutes for one hole on 32 CPUs, with each functional starting from the last one's orbitals": {"PBEsol": 7.1, "r²SCAN": 8.1, "HSE06": 55.0}, "run_times": ["single points of the ground state in VASP, in PBEsol, then r²SCAN, then HSE06, 2 runs (192 atoms): 6,754 to 7,122 s each on 32 vCPUs (AMD EPYC, Intel Xeon).", "single points with a core hole in VASP, in PBEsol, then r²SCAN, then HSE06, 12 runs (192 atoms): 2,887 to 6,057 s each on 32 vCPUs (AMD EPYC, Intel Xeon)."]}